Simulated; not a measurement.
{"formula": "Y4C", "space_group": "P-3m1", "property": "Bader charges", "method": {"name": "r²SCAN, with Bader's analysis of the density", "program": "our DFT code", "known_error": "In our tests on over 100 crystals, our DFT code's and VASP's mean charges of an element differed by 0.01 e in the median, and by about 0.3 e at most, in perchlorates, where our DFT code's match a calculation with all the electrons."}, "notes": ["Sites are numbered by element in the order of the structure's list, and are given only where an element's atoms differ by 0.05 e or more.", "A Bader charge is not an oxidation state: in a salt it's usually smaller, and in an alloy it also counts how the atoms share the space.", "Our own script averages the atoms' charges, and gives any maximum of the density on a bond between two like atoms of a non-metal or metalloid to those atoms.", "Electrons between the atoms, as in an electride, count as an atom's unless the density has a maximum there.", "The remaining notes are on the crystal's structure and ground state.", "r²SCAN can give a metal moments that are too large, or that the real one lacks, and can choose the wrong order."], "caution": "The crystal's structure or ground state is in some doubt; see the notes after the results.", "values": {"mean_charges_e": {"Y": 0.66, "C": -2.37}, "charges_of_unlike_sites_e": {"Y1": 1.45, "Y2": -0.13}, "mean_basin_volumes_Å3": {"Y": 28.9, "C": 20.7}, "electrons_outside_the_atoms_per_formula_unit": 0.27}, "structure": {"cell": {"a": 3.584, "c": 12.471}, "sites": [["Y", "2d", "1/3", "2/3", 0.1079], ["Y", "2d", "1/3", "2/3", 0.3863], ["C", "1a", 0, 0, 0]], "relaxed_in": "r²SCAN", "starting_structure": "a calculated one from the Alexandria database"}, "ground_state": {"method": "r²SCAN", "program": "our DFT code", "energy_above_hull_meV_per_atom": 86, "magnetic_order": "ferromagnetic", "kind_of_order_is_decided_in_this_method": false}, "notes_on_the_results": {"notes": ["The density has maxima away from the nuclei, whose 0.27 electrons per formula unit belong to no atom.", "The remaining notes are on the crystal's structure and ground state.", "The magnetic order is undecided, since the lowest states are too close to rank with confidence."]}, "run_times": {"this_property": ["Our DFT code, r²SCAN single point with Bader charges (5 atoms, 1,536 k-points, spin-polarised): 30 s on 16 vCPUs (AMD EPYC)."]}}